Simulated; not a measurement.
{"material": "P-3m1 HfTe₂(0001) on Cmcm TiSi₂(021)", "family": "joints between two conductors", "design": {"substrate": "TiSi2 Cmcm", "film": "HfTe2", "fit": 1}, "method": "One abrupt interface between two stoichiometric slabs in vacuum, at 0 K, with the film strained to the substrate. Indices are on the axes of each space group's standard setting. Each crystal was relaxed beforehand in r²SCAN+rVV10 in VASP. The learned potential PET-MAD ranked its faces and endings, and with D3 chose the arrangement, and but for magnetic metals and some other magnets set the film's thinning and inner displacements and each slab's far face, which DFT holds as they are. r²SCAN+rVV10 in our DFT code (PAW, 480 eV, dipole correction) relaxed up to 6 Å on each side of the interface, and the same atoms of each slab alone, for up to three pairs of endings. The values are those of the pair with the highest work of separation less the cost of its two cuts, which is the potential's less what the bare slabs gain in DFT.", "check_against_measurements": {"summary": "The works were compared with published values for 30 pairs. The 6 pairs of solid elements, whose values rest on estimated surface energies, were 0.27 J/m² off (root mean square), but the 24 of a metal on a carbide, nitride or boride, mostly measured as liquid drops and then raised by 28% (the median by which the solid metals' calculated surface energies exceed their liquids' measured surface tensions), were 1.3 J/m² too high on average, and their differences hardly beat predicting none (1.15 against 1.26 J/m²). The work functions of 41 faces, nearly all of elements, were 0.31 eV off, and 0.11 eV too low on average. Works between other compounds, and the distance, are unchecked. About a fifth of the library was added after this comparison: most of its magnets, ordered alloys and semimetals, every crystal of over 24 atoms, and those with Pr, Nd or a noble gas.", "properties": {"work of separation": {"bar": "missed, with an error in a change of 1.18 J/m², against a bar of 0.45 and 1.44 for predicting no change", "least_change_taken_as_resolved": "1.45 J/m²"}, "contact potential": {"bar": "missed, with an error in a change of 0.41 eV, against a bar of 0.30 and 0.82 for predicting no change", "least_change_taken_as_resolved": "0.45 eV"}}}, "warnings": ["Nothing tests how far the two crystals would react in time, or whether this interface could be grown. Other faces, endings or oxygen contents can give very different values."], "caution": "Some of these results are doubtful; see the notes after them.", "substrate": {"formula": "TiSi2", "space_group": "Cmcm", "lattice_lengths_A": [3.522, 13.501, 3.563], "face": "(021)", "cells_in_the_ending": 1, "outer_planes_before_relaxing": "Si, Si at 0.4 Å, Ti₂ at 1.2 Å, Si at 1.9 Å", "on_the_relaxed_bare_face": "each element's outermost atom lies at a depth of 0.0 Å for Si and 1.0 Å for Ti", "bare_work_function_eV": 4.9}, "film": {"formula": "HfTe2", "space_group": "P-3m1", "lattice_lengths_A": [3.964, 3.964, 6.768], "face": "(0001)", "cells_in_the_ending": 1, "outer_planes_before_relaxing": "Te, Hf at 1.7 Å", "on_the_relaxed_bare_face": "each element's outermost atom lies at a depth of 0.0 Å for Te and 1.8 Å for Hf", "note": "The lattice lengths are the unstrained crystal's, and the bare levels the strained film's.", "bare_work_function_eV": 4.84}, "fit": "6 cells of HfTe₂(0001) on 3 of TiSi₂(021), with [11-20] along [1-12], in 80.7 Å² and 108 atoms; the film is strained by +1.5% and −2.7% in the plane and +0.7% along its normal", "values": {"work_of_separation_J_per_m2": 0.37, "shortest_distance_across_A": 2.93, "contact_potential_eV": -0.07}, "standard_errors": {}, "definitions": {"work_of_separation_J_per_m2": "The energy to part the interface into two relaxed slabs, with the film still strained.", "shortest_distance_across_A": "The shortest distance between an atom of the substrate and one of the film.", "contact_potential_eV": "The film's work function less the substrate's, on the bare faces that join."}, "search": ["the learned potential PET-MAD, with D3's dispersion, relaxed 32 placings, and has a work of separation of 0.58 J/m² for this one", "TiSi₂ ends, before relaxing and in one cell of its face, in Si, Si at 0.4 Å, Ti₂ at 1.2 Å, Si at 1.9 Å", "HfTe₂ ends, before relaxing and in one cell of its face, in Te, Hf at 1.7 Å"], "other_endings": [], "bonding": "shortest distance across 2.93 Å (Te–Si, the film's atom first); contacts within 1.17 times their covalent radii and 0.7 Å of both atoms' shortest: none", "structure": {"cell_A": [[-1.761, 7.633, 0.0], [-10.567, 0.0, 0.0], [0.0, 0.0, 38.4]], "symbols": "Si Si Ti Ti Si Si Si Si Ti Ti Si Si Si Si Ti Ti Si Si Si Si Ti Ti Si Si Si Si Ti Ti Si Si Si Si Ti Ti Si Si Si Si Ti Ti Si Si Si Si Ti Ti Si Si Si Si Ti Ti Si Si Si Si Ti Ti Si Si Si Si Ti Ti Si Si Si Si Ti Ti Si Si Te Hf Te Te Hf Te Te Hf Te Te Hf Te Te Hf Te Te Hf Te Te Hf Te Te Hf Te Te Hf Te Te Hf Te Te Hf Te Te Hf Te", "substrate_atoms": 72, "positions_from_the_learned_potential_A": [[-3.52, 2.65, 7.0], [-3.52, 6.15, 7.35], [-5.28, 1.04, 8.05], [-5.28, 4.28, 8.27], [-5.28, 6.87, 8.87], [-3.52, 2.44, 9.3], [-3.52, 4.68, 10.1], [-5.28, 0.11, 10.5], [-5.28, 2.67, 11.17], [-5.28, 5.97, 11.44], [-3.52, 0.9, 12.06], [-3.52, 4.03, 12.42], [-3.52, 6.25, 13.26], [-5.27, 1.74, 13.63], [-5.28, 4.3, 14.26], [-5.27, 7.6, 14.52], [-3.52, 2.53, 15.21], [-3.53, 5.63, 15.6], [-5.27, 0.23, 16.35], [-5.26, 3.4, 16.84], [-5.3, 6.01, 17.44], [-3.53, 1.6, 17.69], [-3.51, 4.23, 18.28], [-3.52, 7.59, 18.69], [-10.57, 2.65, 7.0], [-10.57, 6.15, 7.35], [-1.76, 1.04, 8.05], [-1.76, 4.28, 8.27], [-1.76, 6.87, 8.87], [-10.57, 2.44, 9.3], [-10.57, 4.68, 10.1], [-1.76, 0.11, 10.5], [-1.76, 2.67, 11.17], [-1.76, 5.97, 11.44], [-10.57, 0.9, 12.06], [-10.57, 4.03, 12.42], [-10.57, 6.25, 13.26], [-1.76, 1.74, 13.63], [-1.77, 4.29, 14.27], [-1.77, 7.6, 14.52], [-10.58, 2.53, 15.2], [-10.58, 5.61, 15.57], [-1.76, 0.25, 16.37], [-1.74, 3.39, 16.86], [-1.75, 6.01, 17.4], [-10.54, 1.59, 17.7], [-10.53, 4.18, 18.33], [-10.49, 7.56, 18.66], [-7.05, 2.65, 7.0], [-7.04, 6.15, 7.35], [-8.81, 1.04, 8.05], [-8.81, 4.28, 8.27], [-8.81, 6.87, 8.87], [-7.05, 2.44, 9.3], [-7.05, 4.68, 10.1], [-8.8, 0.11, 10.5], [-8.81, 2.67, 11.17], [-8.81, 5.97, 11.44], [-7.04, 0.9, 12.06], [-7.04, 4.03, 12.42], [-7.04, 6.25, 13.26], [-8.81, 1.74, 13.62], [-8.81, 4.3, 14.26], [-8.8, 7.6, 14.51], [-7.04, 2.54, 15.18], [-7.04, 5.62, 15.58], [-8.81, 0.22, 16.35], [-8.81, 3.37, 16.81], [-8.81, 5.98, 17.34], [-7.04, 1.59, 17.58], [-7.07, 4.2, 18.26], [-7.1, 7.6, 18.68], [-10.55, 6.9, 31.4], [-8.1, 1.42, 29.64], [-10.35, 1.03, 27.88], [-10.57, 7.01, 24.57], [-8.13, 1.54, 22.86], [-10.36, 1.18, 21.06], [-2.04, 0.54, 31.4], [-1.35, 2.69, 29.64], [-3.6, 2.3, 27.88], [-2.01, 0.65, 24.62], [-1.4, 2.81, 22.84], [-3.59, 2.36, 20.98], [-5.86, 1.82, 31.4], [-5.17, 3.96, 29.64], [-7.42, 3.57, 27.88], [-5.86, 1.92, 24.6], [-5.14, 4.02, 22.82], [-7.41, 3.66, 21.05], [-9.67, 3.09, 31.4], [-8.98, 5.23, 29.64], [-11.23, 4.84, 27.88], [-9.7, 3.17, 24.61], [-9.0, 5.29, 22.87], [-11.25, 4.93, 21.07], [-2.92, 4.36, 31.4], [-2.23, 6.5, 29.64], [-4.48, 6.11, 27.88], [-2.93, 4.48, 24.58], [-2.25, 6.64, 22.82], [-4.52, 6.22, 21.07], [-6.74, 5.63, 31.4], [-4.29, 0.14, 29.64], [-8.3, 7.39, 27.88], [-6.72, 5.7, 24.58], [-4.25, 0.25, 22.92], [-8.28, 7.46, 21.19]], "relaxed_positions_A": [[-3.52, 2.65, 7.0], [-3.52, 6.15, 7.35], [-5.28, 1.04, 8.05], [-5.28, 4.28, 8.27], [-5.28, 6.87, 8.87], [-3.52, 2.44, 9.3], [-3.52, 4.68, 10.1], [-5.28, 0.11, 10.5], [-5.28, 2.67, 11.17], [-5.28, 5.97, 11.44], [-3.52, 0.9, 12.06], [-3.52, 4.03, 12.42], [-3.52, 6.25, 13.26], [-5.28, 1.76, 13.66], [-5.28, 4.33, 14.27], [-5.27, 7.61, 14.54], [-3.51, 2.57, 15.25], [-3.53, 5.65, 15.6], [-5.27, 0.24, 16.38], [-5.28, 3.44, 16.92], [-5.32, 6.05, 17.41], [-3.52, 1.63, 17.74], [-3.52, 4.25, 18.36], [-3.53, 7.57, 18.71], [-10.57, 2.65, 7.0], [-10.57, 6.15, 7.35], [-1.76, 1.04, 8.05], [-1.76, 4.28, 8.27], [-1.76, 6.87, 8.87], [-10.57, 2.44, 9.3], [-10.57, 4.68, 10.1], [-1.76, 0.11, 10.5], [-1.76, 2.67, 11.17], [-1.76, 5.97, 11.44], [-10.57, 0.9, 12.06], [-10.57, 4.03, 12.42], [-10.57, 6.25, 13.26], [-1.77, 1.75, 13.66], [-1.77, 4.32, 14.28], [-1.76, 7.62, 14.55], [-10.58, 2.56, 15.24], [-10.58, 5.63, 15.58], [-1.77, 0.25, 16.41], [-1.74, 3.45, 16.95], [-1.77, 6.06, 17.38], [-10.54, 1.6, 17.73], [-10.5, 4.18, 18.41], [-10.53, 7.55, 18.67], [-7.05, 2.65, 7.0], [-7.04, 6.15, 7.35], [-8.81, 1.04, 8.05], [-8.81, 4.28, 8.27], [-8.81, 6.87, 8.87], [-7.05, 2.44, 9.3], [-7.05, 4.68, 10.1], [-8.8, 0.11, 10.5], [-8.81, 2.67, 11.17], [-8.81, 5.97, 11.44], [-7.04, 0.9, 12.06], [-7.04, 4.03, 12.42], [-7.04, 6.25, 13.26], [-8.81, 1.75, 13.66], [-8.81, 4.33, 14.27], [-8.8, 7.62, 14.55], [-7.04, 2.58, 15.22], [-7.04, 5.64, 15.58], [-8.81, 0.22, 16.38], [-8.82, 3.41, 16.87], [-8.82, 6.03, 17.36], [-7.04, 1.61, 17.63], [-7.08, 4.2, 18.34], [-7.09, 7.63, 18.7], [-10.52, 6.9, 31.64], [-8.07, 1.41, 29.87], [-10.31, 1.02, 28.12], [-10.5, 7.01, 24.85], [-8.08, 1.55, 23.11], [-10.33, 1.17, 21.37], [-2.0, 0.54, 31.64], [-1.31, 2.68, 29.87], [-3.56, 2.3, 28.12], [-1.99, 0.65, 24.89], [-1.36, 2.82, 23.11], [-3.57, 2.36, 21.32], [-5.82, 1.81, 31.64], [-5.13, 3.96, 29.87], [-7.38, 3.57, 28.12], [-5.81, 1.91, 24.86], [-5.15, 4.04, 23.09], [-7.38, 3.67, 21.33], [-9.64, 3.09, 31.64], [-8.95, 5.23, 29.87], [-11.19, 4.84, 28.12], [-9.65, 3.18, 24.87], [-8.96, 5.31, 23.13], [-11.22, 4.94, 21.35], [-2.88, 4.36, 31.64], [-2.2, 6.5, 29.87], [-4.44, 6.11, 28.12], [-2.9, 4.47, 24.86], [-2.21, 6.63, 23.12], [-4.44, 6.22, 21.34], [-6.7, 5.63, 31.64], [-4.25, 0.14, 29.87], [-8.26, 7.38, 28.12], [-6.69, 5.71, 24.85], [-4.21, 0.25, 23.16], [-8.23, 7.46, 21.39]], "largest_force_eV_per_A": 0.048}, "notes_on_the_results": {"warnings": ["HfTe₂ has few states at its Fermi level, which its faces, strain or doping can therefore move, and it's calculated without spin–orbit coupling."]}, "run_times": ["structure search with the learned potential PET-MAD and D3 (108 atoms): 174 s on 16 vCPUs (AMD EPYC).", "r²SCAN+rVV10 relaxation of a slab in our DFT code, 3 runs (36 to 108 atoms): 26 to 284 s each on 16 vCPUs (AMD EPYC, Intel Xeon).", "r²SCAN+rVV10 single point of a slab in our DFT code (108 atoms): 177 s on 60 vCPUs (Intel Xeon).", "r²SCAN+rVV10 single point of a slab in our DFT code, 2 runs (36 to 72 atoms): 81 to 195 s each on 16 vCPUs (Intel Xeon)."]}